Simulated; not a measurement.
{"formula": "CdZnO2", "space_group": "P-4m2", "property": "large polarons", "method": {"name": "r²SCAN, by Fröhlich's model and Feynman's solution of it, from the band masses, the Born charges and the vibrations at Γ", "program": "dft", "known_error": "In our tests on six simple semiconductors and halides, the electrons' coupling lay within 20% of the value that follows from measurements in five (listed by Devreese, arXiv:cond-mat/0004497) and was half of it in CuCl (whose measured phonon we took from memory), and holes, edges of d or f bands and compounds of Pb, Bi or Po weren't tested."}, "notes": ["Masses are in electron masses, at the polar phonons' energy from each band edge, and α is the Fröhlich coupling. The model leaves out short-range forces, which can trap a carrier whatever its α.", "The remaining notes are on the crystal's structure and ground state.", "The gap of an oxide of Zn, Cd, In or tetravalent Sn in r²SCAN is often half the real one."], "caution": "Some of these results are doubtful; see the notes after them.", "structure": {"cell": {"a": 3.363, "c": 4.9}, "sites": [["Cd", "1a", 0, 0, 0], ["Zn", "1c", 0.5, 0.5, 0.5], ["O", "2g", 0, 0.5, 0.2851]], "relaxed_in": "r²SCAN", "starting_structure": "a calculated one from the Alexandria database"}, "values": {"electron_frohlich_coupling": 0.347, "electron_polaron_binding_meV": 20, "electron_polaron_mass_m_e": 0.12, "hole_frohlich_coupling": 1.13, "hole_polaron_binding_meV": 67, "hole_polaron_mass_m_e": 1.7, "mean_longitudinal_polar_phonon_meV": 58}, "ground_state": {"method": "r²SCAN", "program": "dft", "energy_above_hull_meV_per_atom": 74, "magnetic_order": "none"}, "notes_on_the_results": {"notes": ["ε∞ is 6.34 and ε₀ is 11.7, and 1/ε∞ − 1/ε₀, as a mean over directions, is 0.0723. The longitudinal polar modes that screen most lie at about 61 meV.", "Electrons, at Γ: the conductivity mass is 0.11, and α uses ⟨√m⟩² = 0.098. Summed over the polar modes, α is 0.35, and with a mean phonon of 58 meV the length √(ħ/2mω) is 25.8 Å. The polaron is bound by 20.4 meV, and its mass is 0.12.", "Holes, at Γ: the conductivity mass is 1.4, and α uses ⟨√m⟩² = 1.0, over 2 bands. Summed over the polar modes, α is 1.13, and with a mean phonon of 58 meV the length √(ħ/2mω) is 7.9 Å. The polaron is bound by 66.9 meV, and its mass is 1.7. With the band's anisotropy, the coupling adds to the polaron's mass, to first order, as α = 1.33 would in a round band. By direction and band, the masses run from about 0.096 to 5.0 or more, so one mass stands for them only roughly. The band is no ellipsoid, and by a rough estimate its warping could change the polaron's mass by a tenth to a fifth.", "Each band within 0.12 eV of an edge is calculated out to 0.4 Å⁻¹ from it, and interpolated smoothly between the calculated directions. The conductivity mass is from the carriers' mean squared speed in those bands, by Boltzmann's weights. Their kT is set to two fifths of the phonons' energy, so that a parabolic band's current would be carried at that energy.", "For the coupling and the range of masses, a band is taken as a parabola in each direction, which understates α and the polaron's mass where it flattens further out. Where it doesn't reach the phonons' energy, the parabola is fitted where it comes nearest to that, and is rough. In the coupling, a split-off band counts by its Boltzmann factor at 300 K, or is left out if it's over 0.04 eV away and flat in some direction. A polaron's mass is the conductivity mass times the factor that Feynman's whole solution gives for the ellipsoid that best fits its band.", "With so narrow a calculated gap, ε∞ and a light band's mass can be far off, and the polarons' values with them.", "The remaining notes are on the crystal's structure and ground state.", "Another structure of this formula, one from Alexandria in space group Pna2_1, lies 33 meV per atom below the crystal."]}, "run_times": {"this_property": ["r²SCAN DFPT Γ-point phonons, permittivity and Born charges with their ground state (4 atoms, 640 k-points, further k-points of its own for the field's response): 33 s on 16 vCPUs (AMD EPYC).", "r²SCAN single point with band energies (4 atoms, 392 k-points, bands at 49 k-points): 10 s on 4 vCPUs (AMD EPYC).", "Together these used 9.5 vCPU-minutes."]}}